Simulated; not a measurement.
{"formula": "Cs12PaO7", "space_group": "R-3", "property": "relaxed structure and formation energy", "method": {"name": "r²SCAN+rVV10", "program": "dft", "known_error": "On compounds of Pa to Cm in our tests, with or without rVV10, it missed over 50 measured formation enthalpies by 0.07 to 0.08 eV per atom and 147 volumes by 2.2% on average. Its competing phases and elements may have used any of our builds. Put on one zero, their energies agreed within 0.13 meV per atom in nine of ten, but about one magnetic run in fifty ended in another state."}, "notes": ["A learned potential took the relaxation's first steps, and DFT finished it. No distortion of lower symmetry was looked for, except any that an order of spins or orbitals brings, so the crystal may be unstable against one.", "In our tests the cohesive energies of Th to Cm missed by up to 1 eV per atom.", "The states at the Fermi level are averaged over about 0.1 eV.", "A label such as Cs1 counts that element's sites, in the structure's order.", "The formation energy is relative to bcc Cs, tetragonal Pa and O₂ molecules.", "Our list of phases has no other structure of this formula, so none was compared.", "Few compounds of Pa have been made, so a missing competing phase is likelier than usual.", "Protactinium has no stable isotope, so this crystal is radioactive.", "Without a U, r²SCAN+rVV10 can turn an insulating oxide or halide with moments into a metal."], "structure": {"cell": {"a": 17.437, "c": 10.197}, "sites": [["Cs", "18f", 0.0335, 0.1394, 0.3269], ["Cs", "18f", 0.0786, 0.8251, 0.0069], ["Pa", "3a", 0, 0, 0], ["O", "3b", 0, 0, 0.5], ["O", "18f", 0.0282, 0.1161, 0.8788]], "relaxed_in": "r²SCAN+rVV10", "before_relaxation": {"source": "a guess, made by putting other elements into another crystal's structure, and relaxing or resizing it with learned potentials", "space_group": "R-3", "cell": {"a": 17.758, "c": 10.484}, "sites": [["Cs", "18f", 0.0381, 0.1382, 0.3227], ["Cs", "18f", 0.0635, 0.8168, 0.0051], ["Pa", "3a", 0, 0, 0], ["O", "3b", 0, 0, 0.5], ["O", "18f", 0.0332, 0.1155, 0.8806]]}}, "values": {"formation_energy_eV_per_atom": -1.629, "energy_above_hull_meV_per_atom": 10, "cohesive_energy_eV_per_atom": 3.44, "band_gap_eV": 0.0, "states_at_fermi_level_per_eV_per_atom": 0.17, "unenhanced_sommerfeld_coefficient_mJ_per_K2_per_mol_of_atoms": 0.41, "density_g_per_cm3": 3.6, "volume_Å3_per_atom": 44.75, "magnetic_order": "antiferromagnetic", "kind_of_order_is_decided_in_this_method": true, "net_moment_μB_per_formula_unit": 0.0, "formation_energy_with_spin_orbit_eV_per_atom": -1.636, "band_gap_with_spin_orbit_eV": 0.0, "states_at_fermi_level_with_spin_orbit_per_eV_per_atom": 0.18, "dimensions_of_bonding": 1, "is_polar": false, "nearest_neighbours_Å": {"Pa–O": 2.21, "Cs–O": 2.79}, "neighbours": {"Cs1": "3 O (1 at 2.82, 1 at 2.92 and 1 at 2.93 Å) [CsO₃, with angles of 66 and 96°]", "Cs2": "2 O at 2.79 and 2.80 Å (67° apart)", "Pa": "6 O at 2.21 Å [PaO₆ octahedron]", "O1": "6 Cs at 2.82 Å", "O2": "1 Pa at 2.21 Å and 4 Cs at 2.79 to 2.93 Å"}, "shortest_distances_of_other_pairs_Å": {"Cs–Cs": 3.81, "Cs–Pa": 3.92}, "lowest_mixture_of_other_formulas": [{"formula": "Cs8PaO6", "space_group": "R-3", "share_of_atoms": 0.75, "formation_energy_eV_per_atom": -1.936, "structure_is_by_analogy": true}, {"formula": "Cs11O3", "space_group": "P2_1/c", "share_of_atoms": 0.21, "formation_energy_eV_per_atom": -0.8, "structure_is_from": "the Materials Project"}, {"formula": "Cs7O", "space_group": "P-6m2", "share_of_atoms": 0.04, "formation_energy_eV_per_atom": -0.471, "structure_is_from": "the Materials Project"}], "energy_above_that_mixture_meV_per_atom": 10}, "notes_on_the_results": {"notes": ["The values with spin–orbit coupling rest on a further run, with no atom moved and the spins started along c. All the others leave it out. With Pa to Cm we haven't tested the coupling's effect on the formation energy against measurement, and it can differ much between functionals and between programs. The coupling's change in the states at the Fermi level is only rough, above all near a band's edge, since its tetrahedra aren't corrected for the bands' curvature.", "The hull is built from a list of measured and predicted phases of these elements, in the same method. Most of those were relaxed by a learned potential and then loosely by DFT, which in a few left the potential's cell as it was. Unlike the crystal, the competing phases and elements weren't searched for opposed orders of spins that no one atom holds, which could lower some of them.", "The strongest bonds, judged by their lengths, form chains, and the shortest contact between those is Cs–Cs at 4.60 Å.", "Each spin is spread over several atoms or lies between them. The spin density's absolute value adds up to 2.05 μB per formula unit, and the moments within atomic spheres, without their signs, to 0.10. The state that counts as parallel spins has a net moment of 2.09 μB per formula unit. DFT often gives a metal weak moments that the real one lacks, so this one's may not be real.", "Its Fermi level lies about 1.0 eV above a gap of about 0.6 eV, with 3 electrons between them for every 20 atoms. DFT can miss strong correlation in the 5f bands of protactinium, so the real states at the Fermi level may be quite different."]}, "run_times": {"relaxation_and_ground_state": ["The learned potential PET-MAD, first guess at the structure, which DFT may not use (20 atoms): 17 s on 4 vCPUs (AMD EPYC).", "r²SCAN+rVV10 single point, 10 runs: from 13 s (20 atoms, 54 k-points, light settings) to 89 s (40 atoms, 3×3×3 k-mesh, spin-polarised, light settings) on 16 vCPUs, summing to 6.2 min.", "r²SCAN+rVV10 relaxation, 3 runs (20 atoms): from 38 s (5×5×5 k-mesh, spin-polarised, 2 steps) to 46 s (5×5×5 k-mesh, 7 steps) on 16 vCPUs (AMD EPYC), summing to 2.1 min.", "r²SCAN+rVV10 single point, 13 runs (spin-polarised): from 79 s (20 atoms, 3×3×3 k-mesh, light settings) to 39 min (40 atoms, 10 k-points, light settings) on 4 vCPUs (Intel Xeon), summing to 2.5 h.", "r²SCAN+rVV10 single point, 10 runs (spin-polarised): from 2.7 min (40 atoms, 16 k-points, light settings) to 47 min (40 atoms, 64 k-points) on 16 vCPUs (Intel Xeon), summing to 2.7 h.", "r²SCAN+rVV10 relaxation (20 atoms, 5×5×5 k-mesh, spin-polarised, 2 steps): 7.7 min on 16 vCPUs (Intel Xeon).", "r²SCAN+rVV10 single point with band energies (20 atoms, 5×5×5 k-mesh, bands at 50 k-points, spin-polarised): 7.7 min on 16 vCPUs (Intel Xeon).", "r²SCAN+rVV10 single point with density of states (20 atoms, 3×3×3 k-mesh, 6×6×6 k-mesh for the density of states, spin-polarised): 2.3 min on 16 vCPUs (Intel Xeon).", "r²SCAN+rVV10+SOC single point with density of states (20 atoms, 3×3×3 k-mesh, 6×6×6 k-mesh for the density of states): 20 min on 16 vCPUs (Intel Xeon).", "Together these used 65 vCPU-hours."]}}